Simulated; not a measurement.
{"formula": "Ba2NiIrO6", "space_group": "Fm-3m", "property": "lattice thermal conductivity", "of": {"temperature_K": 600}, "method": {"name": "the phonons' Boltzmann equation with three-phonon, four-phonon and isotope scattering but none by spins, and wave-like tunnelling between branches, on forces from r²SCAN+U", "program": "The DFT code, phono3py 4.13 and FourPhonon 1.3, with our own scripts for the force constants", "known_error": "In our test of r²SCAN near 300 K on 44 crystals that are bonded in three dimensions, it lay typically 13% above single crystals' measured values and 50% above polycrystals', and one in ten was off by a factor of 2. None of those was a metal or a magnet, or held hydrogen."}, "notes": ["The crystal is taken as perfectly ordered, and any mixing of its elements on one kind of site, as in a solid solution, would usually lower the conductivity, and greatly if their masses differ widely.", "The conductivity is a mean over directions, for the perfect lattice as it is at 0 K, whether or not that survives to this temperature.", "The force constants were fitted to the forces in 14 randomly displaced supercells, with Born charges found by perturbation theory with PBEsol+U, on the crystal as relaxed in that, with a U of 2.5 eV on Ir and 6.2 eV on Ni.", "The strongest bonds set the cubic forces' share, which says little of a loosely held atom.", "The carriers' medians are weighted by the heat that each mode carries, and that of the free path needn't be the product of the other two. These medians follow whichever modes still carry the heat, so more scattering can raise them.", "Branches are counted from the lowest at each wavevector.", "The phonons' mesh has 729 wavevectors, and a listed mode's share of the heat is that of all its equivalent wavevectors together. The modes nearest Γ also stand for the longer waves that the mesh misses, so their shares, and those of the lowest frequencies, depend on the mesh.", "Tunnelling between branches is in the conductivity, and is left out of the shares of the heat and of the medians.", "The heat capacity and the diffusivity too are the vibrations' alone.", "Wavevectors q are in the reciprocal axes of the conventional cell.", "The values leave out spin–orbit coupling.", "The remaining notes are on the crystal's structure and ground state.", "With spin–orbit coupling a gap in r²SCAN+U is usually too narrow, so it needn't be nearer the real one than the gap without.", "The magnetic orders were compared without spin–orbit coupling, which is strong on Ir, and can change which is lowest.", "r²SCAN+U can choose the wrong magnetic order, or give one to a crystal that really has none."], "caution": "The crystal's structure or ground state is in some doubt; see the notes after the results.", "structure": {"cell": {"a": 8.056}, "sites": [["Ba", "8c", 0.25, 0.25, 0.25], ["Ni", "4a", 0, 0, 0], ["Ir", "4b", 0.5, 0.5, 0.5], ["O", "24e", 0.2591, 0, 0]], "relaxed_in": "r²SCAN+U (U = 2.4 eV on Ni)", "starting_structure": "a calculated one from the Alexandria database"}, "values": {"conductivity_W_per_m_K": 3.3, "isotopically_pure_conductivity_W_per_m_K": 3.3, "conductivity_in_100_nm_grains_W_per_m_K": 2.7, "frequency_below_which_heat_is_carried_in_100_nm_grains_cm-1": {"50%": 80, "90%": 170}, "percent_of_heat_by_the_lowest_three_branches_in_100_nm_grains": 71, "lattice_thermal_diffusivity_mm2_per_s": 1.1, "isochoric_heat_capacity_MJ_per_m3_K": 3.0, "heat_carriers": {"median_free_path_nm": 16, "median_speed_km_per_s": 2.8, "median_lifetime_ps": 6.2, "percent_of_heat_capacity_that_carries_half_the_heat": 1.1}, "frequency_below_which_heat_is_carried_cm-1": {"50%": 71, "90%": 159}, "percent_of_heat_by_frequency_cm-1": {"0 to 50": 33, "50 to 75": 19, "75 to 100": 20, "100 to 125": 11, "125 to 150": 4, "150 to 175": 5, "175 to 200": 2, "200 to 225": 1, "over 225": 4}, "percent_of_heat_by_branch": {"1": 21, "2": 24, "3": 32, "4": 3, "5": 2, "6": 2, "7 to 30": 17}, "modes_that_carry_the_most_heat": [{"branch": 3, "at": "q = (1/9, 1/9, 1/9)", "equivalent_wavevectors": 8, "frequency_cm-1": 45, "speed_km_per_s": 5.5, "lifetime_ps": 13, "percent_of_heat": 8.5}, {"branch": 3, "at": "q = (1/3, 1/9, 1/9)", "equivalent_wavevectors": 24, "frequency_cm-1": 80, "speed_km_per_s": 4.6, "lifetime_ps": 6.3, "percent_of_heat": 6.1}, {"branch": 3, "at": "q = (2/9, 2/9, 0)", "equivalent_wavevectors": 12, "frequency_cm-1": 70, "speed_km_per_s": 4.9, "lifetime_ps": 8.9, "percent_of_heat": 5.3}, {"branch": 3, "at": "q = (2/9, 0, 0)", "equivalent_wavevectors": 6, "frequency_cm-1": 48, "speed_km_per_s": 5.0, "lifetime_ps": 11, "percent_of_heat": 4.3}, {"branch": 1, "at": "q = (2/9, 0, 0)", "equivalent_wavevectors": 6, "frequency_cm-1": 30, "speed_km_per_s": 3.1, "lifetime_ps": 19, "percent_of_heat": 2.8}, {"branch": 2, "at": "q = (2/9, 0, 0)", "equivalent_wavevectors": 6, "frequency_cm-1": 30, "speed_km_per_s": 3.1, "lifetime_ps": 19, "percent_of_heat": 2.8}, {"branch": 1, "at": "q = (1/3, 1/9, 1/9)", "equivalent_wavevectors": 24, "frequency_cm-1": 46, "speed_km_per_s": 2.8, "lifetime_ps": 7.4, "percent_of_heat": 2.7}, {"branch": 2, "at": "q = (1/3, 1/9, 1/9)", "equivalent_wavevectors": 24, "frequency_cm-1": 47, "speed_km_per_s": 2.8, "lifetime_ps": 7.2, "percent_of_heat": 2.6}], "heat_capacity_weighted_anharmonic_linewidth_percent_of_frequency": 3.9, "cubic_forces_at_classical_thermal_displacements_percent_of_harmonic": 23, "four_phonon_percent_of_heat_carrying_phonons_scattering": 11, "tunnelling_percent_of_conductivity": 9}, "ground_state": {"method": "r²SCAN+U", "program": "dft", "energy_above_hull_meV_per_atom": 0, "magnetic_order": "antiferromagnetic"}, "notes_on_the_results": {"notes": ["The forces are those of the antiferromagnetic state that was calculated, at 0 K. Its spins then have less symmetry than the crystal, so the fit averages the force constants over their domains, and misses the harmonic forces by 4.1%. Heat that the spins carry is left out, and so is their scattering of phonons. That scattering would lower the lattice's part, above all where the spins are disordered. In our test at 300 K, MnF₂, MnO and MnTe, and NiO and Fe₂O₃ with a U, came out at 0.7 to 1.4 times their measured conductivities, but Cr₂O₃ at 3.4 times.", "The conductivity would be 14% higher without four-phonon scattering, and 1% higher in the relaxation-time approximation.", "Our own correction for the longest sound waves, which phono3py's mesh samples poorly, gives 12% of the conductivity.", "The grains' walls are taken to scatter every phonon. The conductivity in grains includes 0.30 W/(m K) of tunnelling, which was calculated again with the walls' scattering added to the modes' widths.", "Tunnelling isn't calculated again for the mean values without four-phonon scattering and with one isotope of each element, but is held at 0.30 W/(m K).", "By the fitted force constants, the lowest optical mode at Γ is 125 cm⁻¹, with 100% of its kinetic energy on Ba; and the lowest mode of the waves that double the cell, at L, is 83 cm⁻¹, moving the atoms mostly across the wavevector, with 55% of its kinetic energy on Ba, 33% on Ir and 12% on O. A mode can be low because its atoms are heavy, so these shares needn't show which atom is held most loosely.", "A separate calculation of its harmonic spectrum, by frozen waves, found no imaginary mode at its own wavevectors.", "The remaining notes are on the crystal's structure and ground state.", "In its magnetic order, a distortion shifts atoms by up to 0.01 Å, which is averaged out in the structure that is given.", "The ground state's band edges weren't searched for again with spin–orbit coupling, so its gap with that may be too wide.", "The crystal has moments on Ir, which has no U, and in our tests on such compounds the gap in r²SCAN+U was typically a third of HSE06's."]}, "run_times": {"this_property": ["Drawing of randomly displaced supercells: 2 s on 4 vCPUs (AMD EPYC).", "r²SCAN+U single point, 18 runs (spin-polarised): from 76 s (120 atoms, 6 k-points) to 4.5 min (200 atoms, 6 k-points) on 16 vCPUs (AMD EPYC), summing to 44 min.", "PBEsol+U single point (40 atoms, 16 k-points, spin-polarised): 35 s on 4 vCPUs (AMD EPYC).", "PBEsol+U single point, 2 runs (40 atoms, spin-polarised): 36 s (80 k-points) and 41 s (96 k-points) on 16 vCPUs (AMD EPYC).", "PBEsol+U relaxation (40 atoms, 36 k-points, spin-polarised, 5 steps): 23 s on 16 vCPUs (AMD EPYC).", "PBEsol+U single point with band energies, 2 runs (40 atoms, 80 k-points, spin-polarised): 36 s (bands at 13 k-points) and 84 s (bands at 78 k-points) on 16 vCPUs (AMD EPYC).", "PBEsol+U DFPT permittivity and Born charges with their ground state (40 atoms, 80 k-points, further k-points of its own for the field's response, spin-polarised): 4.8 min on 16 vCPUs (AMD EPYC).", "phono3py and FourPhonon, phonon Boltzmann transport with three-phonon scattering and randomly sampled four-phonon processes, after a fit of force constants to given forces (10 atoms, 729 three-phonon q-points): 52 s on 16 vCPUs (Intel Xeon).", "Together these used 14 vCPU-hours."]}}